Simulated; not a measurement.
{"formula": "Hg2BeTe3", "space_group": "Cmc2_1", "property": "point defect", "of": {"defect": "Li on Hg's site"}, "method": {"name": "r²SCAN+rVV10 supercell at one k-point, searched from several starting structures in PBEsol, corrected for its size, and set against HSE06's band edges", "program": "VASP 6.6.1, with our DFT code for the band edges and the permittivity, and pydefect 0.10.1 for the correction", "known_error": "Twenty-four acceptors' levels were 0.26 eV from measured ones on average, and mostly too deep; formation energies were 0.5 eV off for Schottky and Frenkel pairs, nearly all in halides, and a like calculation of neutral oxygen vacancies was 0.8 eV off."}, "notes": ["Charges from +1 to −1 were calculated, in a supercell of 48 atoms whose images lie 10.5 Å apart. There, at one mean-value k-point, away from Γ, VASP relaxed seven defect structures with PBEsol, and then, with r²SCAN+rVV10, the best at each charge that the defect held. A relaxation stops, often at its first step in the second functional, once it is predicted to gain under 4 meV more in the first or 8 meV in the second, and that gain is counted. One that runs out of steps may have up to 50 meV left. The size correction (after Kumagai and Oba) uses a static permittivity of 15.8 to 15.9 by axis.", "Only the nearest neighbours are listed, so longer bonds may be left out.", "The remaining notes are on the crystal's structure and ground state.", "Without spin–orbit coupling, a narrow gap in r²SCAN+rVV10 of a compound of Sb, Te, Hg or Tl can be too wide as well as too narrow.", "With spin–orbit coupling a gap in r²SCAN+rVV10 is usually too narrow, so it needn't be nearer the real one than the gap without."], "structure": {"cell": {"a": 13.102, "b": 7.596, "c": 7.195}, "sites": [["Hg", "8b", 0.1584, 0.1696, 0], ["Be", "4a", 0, 0.3459, 0.494], ["Te", "4a", 0, 0.3686, 0.8377], ["Te", "8b", 0.1506, 0.1866, 0.391]], "relaxed_in": "r²SCAN+rVV10", "starting_structure": "a calculated one from the Open Quantum Materials Database"}, "values": {"host_band_gap_eV": 1.22, "stable_charges": [0, -1], "transition_levels": [{"charges": "0/-1", "above_valence_band_eV": 0.02, "below_conduction_band_eV": 1.2, "kind": "shallow acceptor"}], "formation_energy_with_fermi_level_at_valence_band_top_eV": {"0": 0.49, "-1": 0.51}, "formation_energy_with_fermi_level_in_mid_gap_eV": -0.1, "growth_for_these_energies": {"favours_the_defect": "most", "chemical_potentials_from_elements_at_0_K_eV": {"Li": -1.77, "Hg": -0.32}, "in_equilibrium_with": ["the phases into which the crystal would decompose, in its place", "elemental Te", "solid HgTe from the Materials Project", "solid Li₂Te from the Materials Project"]}}, "ground_state": {"method": "r²SCAN+rVV10", "program": "our DFT code", "energy_above_hull_meV_per_atom": 13, "magnetic_order": "none"}, "notes_on_the_results": {"notes": ["Aligned by the mean electrostatic potential, HSE06's valence-band top lies 0.22 eV below r²SCAN+rVV10's, and its conduction-band bottom 0.19 eV above r²SCAN+rVV10's, whose gap is 0.81 eV with the supercell's settings. These values leave out spin–orbit coupling, which narrows the ground state's gap by 0.25 eV. Unless it is said below, a deep level stays put while those edges move, so its depth changes by that edge's shift.", "The level (0/−1) is shallow: no deeper state of its hole was found by a search that began in PBEsol, and a hydrogen-like model with a calculated band mass of 0.37 free-electron masses binds it by roughly 0.02 eV.", "At a charge of −1, it has 4 Te at 2.73 Å, where Hg had 4 Te at 2.82 Å.", "These energies put the crystal 13 meV per atom above its competing phases of other formulas, which is within the functional's error, so it is taken as level with them, which narrows the chemical potentials' range or fixes them.", "With the Fermi level less than 0.71 eV below the conduction-band bottom its energy is below zero, so it would form until it had pushed the Fermi level back."]}, "run_times": {"this_property": ["Our DFT code, r²SCAN single point, 2 runs (12 atoms): 13 s (36 k-points) and 36 s (120 k-points) on 4 vCPUs (AMD EPYC).", "Our DFT code, r²SCAN single point with band energies (12 atoms, 72 k-points, bands at 76 k-points): 22 s on 16 vCPUs (Intel Xeon).", "Our DFT code, r²SCAN single point with band energies, 2 runs (12 atoms, bands at 4 k-points): 16 s (64 k-points) and 22 s (72 k-points) on 4 vCPUs.", "Our DFT code, HSE06 single point with band energies (12 atoms, 48 k-points, bands at 1 k-point): 4.3 min on 16 vCPUs (AMD EPYC).", "Our DFT code, r²SCAN DFPT Γ-point phonons, permittivity and Born charges with their ground state (12 atoms, 72 k-points, further k-points of its own for the field's response): 1.9 min on 16 vCPUs (AMD EPYC).", "pydefect, finite-size charge corrections, 6 runs: 2 to 3 s each on 4 vCPUs (AMD EPYC), summing to 16 s.", "Its runs, timed or not, include those on the perfect crystal, and any on an element, but not those behind its hull of competing phases."]}}